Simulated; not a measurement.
{"title": "On MnCl₂(10-14), one Mn atom takes 2 HCOO in exchange for the surface's halide", "sort": "ligand exchange", "process": "A model of a step in thermal atomic layer etching. Materials and reagents are varied systematically, so this pair needn't be a known or workable etch.", "surface": "MnCl₂(10-14). The reacting atom is one of the top Mn atoms, chosen for its low coordination. It starts with 5 Cl as neighbours, of which no Cl is terminal.", "notation": "Each energy is that of its equation's right side less the left, so it's negative where energy is released. What isn't in square brackets is a gas.", "series": [{"series": "On chlorides, heavier halides and chlorinated surfaces, a metal atom takes 2 HCOO in exchange for the surface's halide", "what_changes": "the surface", "here": "MnCl₂(10-14)"}, {"series": "On the (10-14) face of a dichloride of the CdCl₂ type, a metal atom takes 2 HCOO in exchange for the surface's halide", "what_changes": "the compound", "here": "MnCl₂"}, {"series": "On MnCl₂(10-14), one Mn atom takes 2 of an anionic ligand in exchange for the surface's halide", "what_changes": "the ligand", "here": "HCOO"}, {"series": "On MnCl₂(10-14), one Mn atom takes one HCOO after another", "what_changes": "their number", "here": 2}, {"series": "On chlorides, heavier halides and chlorinated surfaces, a metal atom takes as many HCOO as its valence", "what_changes": "the surface", "here": "MnCl₂(10-14)"}], "method": {"slab": "The slab was cut from the crystal, at r²SCAN+rVV10's lattice, as a stoichiometric and nonpolar one whose ending the learned potential PET-MAD chose. Both its sides were relaxed in r²SCAN+rVV10 before its lowest atoms were held. Its ions start in high spin, all parallel. The searches for lower electronic states keep that order, and no Hubbard U is used. For this record DFT relaxed all but the 18 held atoms of the slab's 72 (Mn₂₄Cl₄₈), in a periodic cell of 13.15 by 13.15 Å at 66° (1.58 nm²) that is 27.5 Å high.", "dft": "Plane-wave PAW DFT in our DFT code, with a cutoff of 570 eV (around which the plane waves fade out), the Γ point alone, Gaussian smearing of 0.02 eV and a dipole correction. Each gas is one molecule in a box, at the same cutoff. Structures were converged on r²SCAN+rVV10's own forces, to 0.03 eV/Å unless a doubt says otherwise, by our optimiser, in which a learned potential only chooses the next point. Each energy is then a single point with a search for lower electronic states, magnetic ones included. The values in HSE06-D3(BJ), rev-vdW-DF2, RPBE and ωB97M-V are such single points on r²SCAN+rVV10's structures, and not those methods' own minima or saddles. RPBE has no dispersion term, so can put a state that dispersion binds, as it does a large adsorbed molecule, far too high.", "search": "Each changed surface was searched with the potential PET-MAD-S 1.6, learned from r²SCAN without spin, with D3(BJ) added, in 144 to 480 relaxations from random starts, short hot dynamics, ligands placed anew and hops of anions. That potential was shown Mg in place of Mn. The lowest forms were then annealed and ranked again by a second learned potential, for further starts. Only forms in which every ligand is whole and bonded to the reacting atom, and no other metal atom has moved by over 1.6 Å, were counted. Those counts include a deeper search, from new starts and with more moves of anions, for the surface with 2 HCOO on its Mn atom and 2 Cl fewer and the surface without its Mn atom and 2 Cl. The vacancy was also searched without the limit on moves, which gained 0.1 eV at most. Molecules' shapes and spins were searched with the learned potential OrbMol-v2. DFT relaxed the lowest one or few of each, and its own lowest is given. A lower form may exist.", "crystal": "The bulk crystal is MnCl₂ in the space group R-3m, relaxed in r²SCAN+rVV10, with a 7×7×7 mesh of k-points. It starts as a ferromagnet, and its largest moment in μB ends at 4.6 in HSE06-D3(BJ), 4.6 in RPBE, 4.5 in rev-vdW-DF2, 4.6 in r²SCAN+rVV10 and 4.6 in ωB97M-V."}, "known_errors": ["This sort missed our check against the temperatures at which chlorosilanes and TiCl₄ begin to etch fluoride powders, which tests only an order. Over 17 cases, the energy of an atom's whole removal from one flat face in r²SCAN+rVV10 put 28 of 38 like pairs (74%) in the measured order, where the mark was 75% and chance gives 50%. Those cases rest on seven slabs, and no other ligand or sort of surface was tested.", "A search with twice the effort and another seed led DFT to a form of one of the changed surfaces over 0.1 eV lower in 11 of 46 repeated cases (by up to 1.33 eV). Those repeats were made without any deeper search. On halides, slabs with 1.5 to 2.1 times the atoms changed 12 cases' energies by 0.076 eV on average (2.1% of their mean size), and by at most 0.22. VASP, on the same structures and where it found the same total moments, changed 26 cases' energies by 0.035 eV on average (1.3% of their mean size), and by at most 0.18. A finer k-mesh changed 24 cases' energies by 0.007 eV on average (0.2% of their mean size), and by at most 0.08.", "With two or more ligands on the atom, one search alone can miss a far lower form. ", "Molecules and crystals passed our check of the changes between like cases, against measured or tabulated enthalpies, which include the vibrations that these energies lack. r²SCAN+rVV10's mean errors, with their shares of the enthalpies' mean size, were 0.17 eV (5%) for 19 sublimations of halides, 0.10 eV (9%) for 13 gaseous dimers and adducts, 0.31 eV (33%) for 9 gas reactions that each exchange two to four F for Cl (half of it from InF₃ alone) and 0.33 eV (35%) for 4 reactions that form gaseous acetylacetonates. In the first two groups its values mostly lie above the enthalpies. On r²SCAN+rVV10's structures the four shares were 4, 8, 50 and 52% in HSE06-D3(BJ); 11, 10, 39 and 46% in rev-vdW-DF2; 43, 42, 41 and 53% in RPBE; 4, 5, 35 and 24% in ωB97M-V.", "Energies are electronic ones, extrapolated to no smearing, with no zero-point, thermal or entropy terms and no spin–orbit coupling. They hold for this slab and coverage, and the slab's size wasn't varied for this case.", "These are differences between minima. No barrier was calculated, nor any decomposition of the ligands, and each gas is the one written molecule, though some would condense or form larger ones."], "values": [{"quantity": "energy to take up the last ligand from its acid", "definition": "[the surface with 1 HCOO on its Mn atom and 1 Cl fewer] + HCOOH → [the surface with 2 HCOO on its Mn atom and 2 Cl fewer] + HCl", "eV": {"r²SCAN+rVV10": 0.11, "HSE06-D3(BJ)": 0.23, "rev-vdW-DF2": 0.17, "RPBE": 0.46, "ωB97M-V": 0.11}, "agreement": "The 4 methods with dispersion agree on the sign, and span 0.12 eV, or 109% of r²SCAN+rVV10's value. RPBE, without dispersion, has the same sign as r²SCAN+rVV10."}, {"quantity": "energy for the atom to leave with its ligands", "definition": "[the surface with 2 HCOO on its Mn atom and 2 Cl fewer] → [the surface without its Mn atom and 2 Cl] + Mn(HCOO)₂", "eV": {"r²SCAN+rVV10": 2.95, "HSE06-D3(BJ)": 2.98, "rev-vdW-DF2": 2.4, "RPBE": 0.79, "ωB97M-V": 3.13}, "agreement": "The 4 methods with dispersion agree on the sign, and span 0.73 eV, or 25% of r²SCAN+rVV10's value. RPBE, without dispersion, has the same sign as r²SCAN+rVV10."}, {"quantity": "energy for the atom to leave as its plain halide", "definition": "[the starting surface] → [the surface without its Mn atom and 2 Cl] + MnCl₂", "eV": {"r²SCAN+rVV10": 2.81, "HSE06-D3(BJ)": 3.01, "rev-vdW-DF2": 2.31, "RPBE": 1.07, "ωB97M-V": 3.09}, "agreement": "The 4 methods with dispersion agree on the sign, and span 0.78 eV, or 28% of r²SCAN+rVV10's value. RPBE, without dispersion, has the same sign as r²SCAN+rVV10."}, {"quantity": "energy of the whole removal from this site", "definition": "[the starting surface] + 2 HCOOH → [the surface without its Mn atom and 2 Cl] + Mn(HCOO)₂ + 2 HCl", "eV": {"r²SCAN+rVV10": 3.17, "HSE06-D3(BJ)": 3.46, "rev-vdW-DF2": 2.74, "RPBE": 1.7, "ωB97M-V": 3.38}, "agreement": "The 4 methods with dispersion agree on the sign, and span 0.72 eV, or 23% of r²SCAN+rVV10's value. RPBE, without dispersion, has the same sign as r²SCAN+rVV10."}, {"quantity": "energy of the whole removal from the bulk crystal", "definition": "[one Mn atom's share of the bulk crystal] + 2 HCOOH → Mn(HCOO)₂ + 2 HCl", "eV": {"r²SCAN+rVV10": 2.66, "HSE06-D3(BJ)": 2.86, "rev-vdW-DF2": 2.33, "RPBE": 1.49, "ωB97M-V": 2.76}, "agreement": "The 4 methods with dispersion agree on the sign, and span 0.53 eV, or 20% of r²SCAN+rVV10's value. RPBE, without dispersion, has the same sign as r²SCAN+rVV10."}], "states": {"about": "All of these are r²SCAN+rVV10's, unless a key names another method. An atom's number is its place in the cell, and a bonded neighbour is any atom within about 1.3 times the sum of the covalent radii. Atoms' moments are Hirshfeld's. A slab's gap and edges are those of the whole thin slab at its k-points, surface states and underside included, so they aren't the material's own. Where a molecule has no bound empty level, its LUMO is a state of its box. The dipole is the whole cell's, and is positive where its positive end is on top. Numbers differ from state to state. Positions are those of the reacting atom, its ligands and their bonded neighbours, or of the atoms around a vacancy, with the vacuum along +z.", "each": [{"state": "the starting surface", "formula": "Mn₂₄Cl₄₈", "bonded_neighbours_Å": {"Mn10": "Cl62 2.41, Cl61 2.41, Cl28 2.46, Cl59 2.59, Cl60 2.59"}, "bonds_that_tie_it_to_the_surface_Å": {"Mn10": [2.41, 2.41, 2.46, 2.59, 2.59]}, "bader_charges_e": {"Mn10": 1.41}, "moments_muB": {"cell": 120.0, "Mn10": 4.63, "sizes on the other Mn": "4.61 to 4.63"}, "gap_eV": {"r²SCAN+rVV10": 2.5, "HSE06-D3(BJ)": 4.2}, "band_edges_from_the_vacuum_eV": {"r²SCAN+rVV10": {"highest_filled": -6.2, "lowest_empty": -3.71}, "HSE06-D3(BJ)": {"highest_filled": -7.09, "lowest_empty": -2.89}}, "dipole_e_Å": 0.0, "positions_Å": "Mn10 12.88 0.41 13.81; Cl28 13.06 0.14 11.37; Cl59 15.41 -0.12 13.95; Cl60 12.34 -2.12 13.95; Cl61 13.61 2.65 14.31; Cl62 10.54 0.65 14.31"}, {"state": "the surface with 1 HCOO on its Mn atom and 1 Cl fewer", "formula": "Mn₂₄CHO₂Cl₄₇", "other_starts_relaxed_by_dft_lie_higher_by_eV": [0.0, 0.15, 0.16], "bonded_neighbours_Å": {"Mn10": "O74 2.09, Cl60 2.38, Cl61 2.44, Cl28 2.50, Cl59 2.69"}, "bonds_that_tie_it_to_the_surface_Å": {"Mn10": [2.38, 2.44, 2.5, 2.69]}, "ligands'_bonds_to_metal_atoms_Å": ["HCOO: O72–Mn15 2.24, O72–Mn24 2.14, O74–Mn10 2.09"], "rise_from_its_starting_place_Å": 0.27, "bader_charges_e": {"Mn10": 1.45, "O72": -1.34, "O74": -1.25, "sum over the ligands": -0.79}, "moments_muB": {"cell": 120.0, "Mn10": 4.62, "sizes on the other Mn": "4.60 to 4.63"}, "gap_eV": {"r²SCAN+rVV10": 2.48, "HSE06-D3(BJ)": 4.22}, "dipole_e_Å": 0.03}, {"state": "the surface with 2 HCOO on its Mn atom and 2 Cl fewer", "formula": "Mn₂₄C₂H₂O₄Cl₄₆", "other_starts_relaxed_by_dft_lie_higher_by_eV": [0.0, 0.0, 0.15], "bonded_neighbours_Å": {"Mn10": "O73 2.11, Cl59 2.37, Cl60 2.44, Cl28 2.47"}, "bonds_that_tie_it_to_the_surface_Å": {"Mn10": [2.37, 2.44, 2.47]}, "ligands'_bonds_to_metal_atoms_Å": ["HCOO: O71–Mn15 2.25, O71–Mn24 2.15, O73–Mn10 2.11", "HCOO: O75–Mn10 2.35, O75–Mn23 2.08, O77–Mn22 2.09"], "rise_from_its_starting_place_Å": 0.08, "bader_charges_e": {"Mn10": 1.46, "O71": -1.34, "O73": -1.25, "O75": -1.34, "O77": -1.25, "sum over the ligands": -1.57}, "moments_muB": {"cell": 120.0, "Mn10": 4.61, "sizes on the other Mn": "4.60 to 4.64"}, "gap_eV": {"r²SCAN+rVV10": 2.5, "HSE06-D3(BJ)": 4.22}, "band_edges_from_the_vacuum_eV": {"r²SCAN+rVV10": {"highest_filled": -6.16, "lowest_empty": -3.66}, "HSE06-D3(BJ)": {"highest_filled": -7.06, "lowest_empty": -2.84}}, "dipole_e_Å": 0.03, "positions_Å": "Mn10 12.98 0.45 13.89; Mn15 9.77 -1.61 13.64; Mn22 16.11 2.51 14.07; Mn23 15.54 -0.32 11.51; Mn24 12.44 -2.35 11.46; Cl28 13.02 0.11 11.45; Cl59 13.70 2.66 14.36; Cl60 10.57 0.54 14.26; O71 11.92 -2.29 13.54; C72 12.61 -2.29 14.62; O73 13.17 -1.28 15.08; H74 12.70 -3.24 15.16; O75 15.21 -0.20 13.57; C76 15.87 -0.23 14.67; O77 16.28 0.79 15.24; H78 16.06 -1.21 15.12"}, {"state": "HCOOH", "formula": "CH₂O₂", "bonded_neighbours_Å": {"H1": "O2 0.97"}, "bader_charges_e": {"H1": 0.59, "O4": -1.21}}, {"state": "HCl", "formula": "HCl", "bonded_neighbours_Å": {"H1": "Cl2 1.28"}, "bader_charges_e": {"H1": 0.29, "Cl2": -0.29}}, {"state": "the surface without its Mn atom and 2 Cl", "formula": "Mn₂₃Cl₄₆", "bonded_neighbours_Å": {"Cl27": "Mn22 2.41, Mn23 2.41", "Cl58": "Mn21 2.30, Mn22 2.53", "Cl59": "Mn14 2.30, Mn23 2.53", "Mn22": "Cl27 2.41, Cl58 2.53, Cl52 2.53, Cl57 2.61, Cl48 2.61, Cl46 2.66", "Mn23": "Cl27 2.41, Cl59 2.53, Cl52 2.53, Cl44 2.61, Cl55 2.61, Cl50 2.66", "Mn21": "Cl58 2.30, Cl63 2.35, Cl57 2.43, Cl56 2.44", "Mn14": "Cl59 2.30, Cl60 2.35, Cl44 2.43, Cl45 2.44"}, "moments_muB": {"cell": 115.0, "sizes on the other Mn": "4.60 to 4.63"}, "gap_eV": {"r²SCAN+rVV10": 2.47, "HSE06-D3(BJ)": 4.17}, "dipole_e_Å": 0.17, "positions_Å": "Mn14 9.83 -2.12 13.86; Mn21 16.43 2.19 13.86; Mn22 15.44 -0.28 11.58; Mn23 12.49 -2.21 11.58; Cl27 13.07 0.13 11.41; Cl58 15.49 0.10 14.08; Cl59 12.12 -2.10 14.08"}, {"state": "Mn(HCOO)₂", "formula": "MnC₂H₂O₄", "bonded_neighbours_Å": {"Mn1": "O4 2.09, O8 2.09, O6 2.09, O2 2.09, C3 2.40, C7 2.40"}, "bader_charges_e": {"Mn1": 1.49, "O2": -1.25, "O4": -1.25, "O6": -1.25, "O8": -1.25}, "moments_muB": {"molecule": 5.0, "Mn1": 4.67}, "homo_lumo_gap_eV": {"r²SCAN+rVV10": 3.98, "HSE06-D3(BJ)": 5.77}, "positions_Å": "Mn1 7.94 9.49 8.01; O2 8.92 11.31 8.37; C3 8.01 11.57 9.20; O4 7.07 10.76 9.42; H5 8.04 12.52 9.75; O6 7.29 8.44 6.32; C7 7.88 7.43 6.80; O8 8.49 7.48 7.90; H9 7.85 6.48 6.24"}, {"state": "MnCl₂", "formula": "MnCl₂", "bonded_neighbours_Å": {"Mn1": "Cl2 2.16, Cl3 2.16"}, "bader_charges_e": {"Mn1": 1.31, "Cl3": -0.66}, "moments_muB": {"molecule": 5.0, "Mn1": 4.75, "Cl2": 0.13, "Cl3": 0.13}}]}, "run_times": ["r²SCAN+rVV10 relaxation in our DFT code, with the learned potential PET-MAD choosing the steps, 11 runs (69 to 78 atoms): 179 to 1,219 s each on 16 vCPUs (AMD EPYC, Intel Xeon).", "r²SCAN+rVV10 single point in our DFT code, with a search for lower electronic states, 11 runs (69 to 78 atoms): 123 to 506 s each on 16 vCPUs (AMD EPYC, AMD EPYC 9755, Intel Xeon, Intel Xeon 6975P-C).", "search for low forms with the learned potential PET-MAD and D3(BJ), 7 runs (69 to 78 atoms): 584 to 1,474 s each on 16 vCPUs (AMD EPYC, Intel Xeon).", "search for low forms with the learned potential PET-MAD and D3(BJ) (72 atoms): 858 s on 32 vCPUs (AMD EPYC).", "rev-vdW-DF2 single point in our DFT code, with a search for lower electronic states, 5 runs (69 to 78 atoms): 45 to 249 s each on 16 vCPUs (AMD EPYC, Intel Xeon).", "RPBE single point in our DFT code, with a search for lower electronic states, 5 runs (69 to 78 atoms): 33 to 103 s each on 16 vCPUs (AMD EPYC, Intel Xeon).", "HSE06-D3(BJ) single point in our DFT code, with a search for lower electronic states, 3 runs (69 to 72 atoms): 20 to 24 s each on one H200.", "ωB97M-V single point in our DFT code, with a search for lower electronic states, 2 runs (69 to 72 atoms): 53 to 66 s each on one H200.", "anneals by molecular dynamics, and relaxations with a learned potential, and not DFT, 4 runs (69 to 78 atoms): 45 to 120 s each on one shared H100.", "HSE06-D3(BJ) single point in our DFT code, with a search for lower electronic states, 2 runs (75 to 78 atoms): 874 to 921 s each on 16 vCPUs (Intel Xeon, Intel Xeon 6975P-C).", "a run of our DFT code that needed more memory, 2 runs (75 to 78 atoms): 1,106 to 1,272 s each on 16 vCPUs (AMD EPYC 9755, Intel Xeon 6975P-C).", "ωB97M-V single point in our DFT code, with a search for lower electronic states (75 atoms): 1,843 s on 32 vCPUs (Intel Xeon).", "ωB97M-V single point in our DFT code, with a search for lower electronic states, 2 runs (69 to 78 atoms): 55 to 72 s each on one H100.", "search for a molecule's low forms with the learned potential OrbMol-v2, 4 runs (2 to 9 atoms): 9 to 31 s each on 8 vCPUs (AMD EPYC, Intel Xeon).", "r²SCAN+rVV10 relaxation of a molecule in our DFT code, with the learned potential OrbMol-v2 choosing the steps, 4 runs (2 to 9 atoms): 13 to 155 s each on 16 vCPUs (AMD EPYC).", "r²SCAN+rVV10 single point of a molecule in our DFT code, with a search for lower electronic states, 3 runs (2 to 5 atoms): 37 to 61 s each on 8 vCPUs (AMD EPYC).", "rev-vdW-DF2 single point of a molecule in our DFT code, with a search for lower electronic states, 3 runs (2 to 5 atoms): 21 to 35 s each on 8 vCPUs (AMD EPYC).", "RPBE single point of a molecule in our DFT code, with a search for lower electronic states, 3 runs (2 to 5 atoms): 9 to 20 s each on 8 vCPUs (AMD EPYC).", "HSE06-D3(BJ) single point of a molecule in our DFT code, with a search for lower electronic states, 2 runs (2 to 5 atoms): 17 to 28 s each on 8 vCPUs (AMD EPYC).", "ωB97M-V single point of a molecule in our DFT code, with a search for lower electronic states, 2 runs (2 to 5 atoms): 60 to 72 s each on 8 vCPUs (AMD EPYC).", "r²SCAN+rVV10 single point of a molecule in our DFT code, with a search for lower electronic states (9 atoms): 130 s on 16 vCPUs (Intel Xeon 6975P-C).", "rev-vdW-DF2 single point of a molecule in our DFT code, with a search for lower electronic states (9 atoms): 34 s on 16 vCPUs (AMD EPYC).", "RPBE single point of a molecule in our DFT code, with a search for lower electronic states (9 atoms): 19 s on 16 vCPUs (AMD EPYC).", "HSE06-D3(BJ) single point of a molecule in our DFT code, with a search for lower electronic states (9 atoms): 160 s on 16 vCPUs (Intel Xeon).", "ωB97M-V single point of a molecule in our DFT code, with a search for lower electronic states (9 atoms): 418 s on 16 vCPUs (Intel Xeon).", "HSE06-D3(BJ) single point of a molecule in our DFT code, with a search for lower electronic states (3 atoms): 15 s on one H200.", "ωB97M-V single point of a molecule in our DFT code, with a search for lower electronic states (3 atoms): 23 s on one H200.", "r²SCAN+rVV10 single point of the bulk crystal in our DFT code, with a search for lower electronic states (3 atoms): 7 s on 16 vCPUs (AMD EPYC).", "rev-vdW-DF2 single point of the bulk crystal in our DFT code, with a search for lower electronic states (3 atoms): 6 s on 16 vCPUs (AMD EPYC).", "RPBE single point of the bulk crystal in our DFT code, with a search for lower electronic states (3 atoms): 6 s on 16 vCPUs (AMD EPYC).", "HSE06-D3(BJ) single point of the bulk crystal in our DFT code, with a search for lower electronic states (3 atoms): 14 s on one H100.", "ωB97M-V single point of the bulk crystal in our DFT code, with a search for lower electronic states (3 atoms): 23 s on one H200."]}